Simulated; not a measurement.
{"formula": "PdTcF6", "space_group": "R-3", "property": "Bader charges", "method": {"name": "r²SCAN, with Bader's analysis of the density", "program": "our DFT code", "known_error": "In our tests on over 100 crystals, our DFT code's and VASP's mean charges of an element differed by 0.01 e in the median, and by about 0.3 e at most, in perchlorates, where our DFT code's match a calculation with all the electrons."}, "notes": ["A Bader charge is not an oxidation state: in a salt it's usually smaller, and in an alloy it also counts how the atoms share the space.", "Our own script averages the atoms' charges, and gives any maximum of the density on a bond between two like atoms of a non-metal or metalloid to those atoms.", "The remaining notes are on the crystal's structure and ground state.", "r²SCAN can choose the wrong magnetic order, or give one to a crystal that really has none."], "caution": "The crystal's structure or ground state is in some doubt; see the notes after the results.", "values": {"mean_charges_e": {"Pd": 1.38, "Tc": 2.45, "F": -0.64}, "mean_basin_volumes_Å3": {"Pd": 14.8, "Tc": 10.3, "F": 13.7}}, "structure": {"cell": {"a": 5.091, "c": 14.336}, "sites": [["Pd", "3a", 0, 0, 0], ["Tc", "3b", 0, 0, 0.5], ["F", "18f", -0.0226, 0.3356, 0.9118]], "relaxed_in": "r²SCAN", "starting_structure": "a calculated one from the Open Quantum Materials Database"}, "ground_state": {"method": "r²SCAN", "program": "our DFT code", "energy_above_hull_meV_per_atom": 0, "magnetic_order": "ferrimagnetic"}, "notes_on_the_results": {"notes": ["The remaining notes are on the crystal's structure and ground state.", "Without a U, the gap in r²SCAN of a compound with moments on an open d shell can be several times too narrow."]}, "run_times": {"this_property": ["Our DFT code, r²SCAN single point with Bader charges (8 atoms, 432 k-points, spin-polarised): 34 s on 4 vCPUs (Intel Xeon)."]}}